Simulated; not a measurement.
{"material": "amorphous Zn₀.₇Hf₀.₃O₁.₃ on 4H-SiC", "family": "amorphous insulators on GaN and silicon carbide", "design": {"channel": "4H-SiC", "host": "Zn", "guest": "Hf", "share": 0.3, "nitrogen": 0}, "what": "one periodic stack of amorphous Zn₀.₇Hf₀.₃O₁.₃ and 4H-SiC(0001), with two interfaces", "formula": "Hf15Zn35C120H24O77Si120", "method": "Quenched from the melt with the learned potential PET-MAD, and partly relaxed in r²SCAN with the channel's inner planes held. The barriers use this stack's line-up, HSE06 edges for the channel, and dielectric-dependent PBE0 edges for the vibrating glass. The channel is two mirrored halves, whose backs are capped with hydrogen and face each other across a gap.", "check_against_measurements": {"summary": "Barriers for holes were compared with 18 photoemission values from three groups, mostly of simple oxides on GaN. A change of insulator within one group's values was 0.63 eV off, against 1.03 eV for predicting no change, but among the metal oxides alone it was hardly better than predicting no change. Barriers for electrons failed the same check (1.6 eV off, no better than no change), and oxynitrides, the interface's own dipole and the other properties are unchecked.", "properties": {"barrier for holes": {"bar": "missed, with an error in a change of 0.63 eV, where 0.5 was allowed and predicting no change gives 1.03", "least_change_taken_as_resolved": "0.65 eV"}}, "failed": {"barrier for electrons": "an error in a change of 1.63 eV, against a bar of 0.50 and 1.60 for predicting no change"}}, "known_limit": "Against 12 measured cases on GaN and SiC, ten of this method's conduction edges were within about 0.8 eV, as often high as low. MgO's was about 3 eV too low, and that of an oxide of Al and Ti 1.5 eV too high. So a change in the barrier for electrons between insulators was no better than predicting none.", "caveats": ["By our own rule, a cell is partly crystallised if its cations' strongest Bragg peak is over half a perfect crystal's. Glassy ones have 0.15 to 0.4 of it, and some lie between.", "The hybrid's gaps of these glasses can miss those of real films by about 2 eV either way. Silica's is 9.9 eV against a measured 8.9 (Afanas'ev and Stesmans, 2000), and MgO's barriers on GaN are 2.3 eV for holes and 0.1 for electrons, against a measured 1.2 and 2.8 (Supardan and colleagues, 2019)."], "quench_ps": 14.4, "partly_crystallised": false, "strongest_bragg_peak_of_the_cations": 0.373, "barriers_ev": {"electrons": -0.987, "holes": 2.12}, "r2scan_gap_at_one_k_point_ev": 1.881, "largest_force_left_ev_angstrom": 0.14, "structure_from_learned_potential": {"lattice_angstrom": [[9.228, 5.328, 0.0], [-9.228, 5.328, 0.0], [0.0, 0.0, 45.829]], "sites_fractional": [["Si", 0.0013, 0.5023, 0.5996], ["Si", 0.1641, 0.8363, 0.5979], ["Si", 0.0001, 0.0028, 0.5985], ["Si", 0.1697, 0.3374, 0.5977], ["Si", 0.3342, 0.6687, 0.5979], ["Si", 0.3342, 0.1694, 0.5982], ["Si", 0.5025, 0.5023, 0.5979], ["Si", 0.6697, 0.8365, 0.5985], ["Si", 0.5002, 0.0017, 0.5967], ["Si", 0.6673, 0.3355, 0.598], ["Si", 0.8331, 0.6674, 0.5984], ["Si", 0.8352, 0.1687, 0.5984], ["C", 0.1673, 0.6691, 0.585], ["C", 0.3332, 0.0024, 0.5841], ["C", 0.1673, 0.1683, 0.5846], ["C", 0.3358, 0.5033, 0.5842], ["C", 0.5016, 0.8346, 0.5845], ["C", 0.5004, 0.3349, 0.5842], ["C", 0.6677, 0.6692, 0.5844], ["C", 0.8343, 0.0023, 0.5845], ["C", 0.6684, 0.1688, 0.5845], ["C", 0.8349, 0.5018, 0.5848], ["C", 0.9981, 0.8354, 0.5845], ["C", 0.0011, 0.3355, 0.5848], ["Si", 0.1665, 0.6668, 0.5434], ["Si", 0.3331, 0.0005, 0.543], ["Si", 0.1666, 0.1667, 0.5433], ["Si", 0.3338, 0.5007, 0.543], ["Si", 0.5003, 0.8332, 0.5431], ["Si", 0.5, 0.3335, 0.5431], ["Si", 0.6668, 0.6671, 0.5432], ["Si", 0.8335, 0.0003, 0.5432], ["Si", 0.6672, 0.1672, 0.5431], ["Si", 0.8338, 0.5003, 0.5434], ["Si", 0.9993, 0.8336, 0.5432], ["Si", 0.9999, 0.3337, 0.5434], ["C", 0.1667, 0.5, 0.5294], ["C", 0.3333, 0.8333, 0.5294], ["C", 0.1667, 1.0, 0.5294], ["C", 0.3333, 0.3333, 0.5294], ["C", 0.5, 0.6667, 0.5294], ["C", 0.5, 0.1667, 0.5294], ["C", 0.6667, 0.5, 0.5294], ["C", 0.8333, 0.8333, 0.5294], ["C", 0.6667, 1.0, 0.5294], ["C", 0.8333, 0.3333, 0.5294], ["C", 0.0, 0.6667, 0.5294], ["C", 0.0, 0.1667, 0.5294], ["Si", 0.1667, 0.5, 0.4881], ["Si", 0.3333, 0.8333, 0.4881], ["Si", 0.1667, 1.0, 0.4881], ["Si", 0.3333, 0.3333, 0.4881], ["Si", 0.5, 0.6667, 0.4881], ["Si", 0.5, 0.1667, 0.4881], ["Si", 0.6667, 0.5, 0.4881], ["Si", 0.8333, 0.8333, 0.4881], ["Si", 0.6667, 1.0, 0.4881], ["Si", 0.8333, 0.3333, 0.4881], ["Si", 0.0, 0.6667, 0.4881], ["Si", 0.0, 0.1667, 0.4881], ["C", 0.1667, 0.6667, 0.4743], ["C", 0.3333, 0.0, 0.4743], ["C", 0.1667, 0.1667, 0.4743], ["C", 0.3333, 0.5, 0.4743], ["C", 0.5, 0.8333, 0.4743], ["C", 0.5, 0.3333, 0.4743], ["C", 0.6667, 0.6667, 0.4743], ["C", 0.8333, 0.0, 0.4743], ["C", 0.6667, 0.1667, 0.4743], ["C", 0.8333, 0.5, 0.4743], ["C", 0.0, 0.8333, 0.4743], ["C", 0.0, 0.3333, 0.4743], ["Si", 0.1667, 0.6667, 0.4331], ["Si", 0.3333, 0.0, 0.4331], ["Si", 0.1667, 0.1667, 0.4331], ["Si", 0.3333, 0.5, 0.4331], ["Si", 0.5, 0.8333, 0.4331], ["Si", 0.5, 0.3333, 0.4331], ["Si", 0.6667, 0.6667, 0.4331], ["Si", 0.8333, 0.0, 0.4331], ["Si", 0.6667, 0.1667, 0.4331], ["Si", 0.8333, 0.5, 0.4331], ["Si", 0.0, 0.8333, 0.4331], ["Si", 0.0, 0.3333, 0.4331], ["C", 1.0, 0.5, 0.4195], ["C", 0.1667, 0.8333, 0.4195], ["C", 0.0, 0.0, 0.4195], ["C", 0.1667, 0.3333, 0.4195], ["C", 0.3333, 0.6667, 0.4195], ["C", 0.3333, 0.1667, 0.4195], ["C", 0.5, 0.5, 0.4195], ["C", 0.6667, 0.8333, 0.4195], ["C", 0.5, 1.0, 0.4195], ["C", 0.6667, 0.3333, 0.4195], ["C", 0.8333, 0.6667, 0.4195], ["C", 0.8333, 0.1667, 0.4195], ["Si", 1.0, 0.5, 0.3782], ["Si", 0.1667, 0.8333, 0.3782], ["Si", 0.0, 0.0, 0.3782], ["Si", 0.1667, 0.3333, 0.3782], ["Si", 0.3333, 0.6667, 0.3782], ["Si", 0.3333, 0.1667, 0.3782], ["Si", 0.5, 0.5, 0.3782], ["Si", 0.6667, 0.8333, 0.3782], ["Si", 0.5, 1.0, 0.3782], ["Si", 0.6667, 0.3333, 0.3782], ["Si", 0.8333, 0.6667, 0.3782], ["Si", 0.8333, 0.1667, 0.3782], ["C", 0.1667, 0.6667, 0.3644], ["C", 0.3333, 0.0, 0.3644], ["C", 0.1667, 0.1667, 0.3644], ["C", 0.3333, 0.5, 0.3644], ["C", 0.5, 0.8333, 0.3644], ["C", 0.5, 0.3333, 0.3644], ["C", 0.6667, 0.6667, 0.3644], ["C", 0.8333, 0.0, 0.3644], ["C", 0.6667, 0.1667, 0.3644], ["C", 0.8333, 0.5, 0.3644], ["C", 0.0, 0.8333, 0.3644], ["C", 0.0, 0.3333, 0.3644], ["H", 0.1667, 0.6667, 0.3411], ["H", 0.3333, 0.0, 0.3411], ["H", 0.1667, 0.1667, 0.3411], ["H", 0.3333, 0.5, 0.3411], ["H", 0.5, 0.8333, 0.3411], ["H", 0.5, 0.3333, 0.3411], ["H", 0.6667, 0.6667, 0.3411], ["H", 0.8333, 0.0, 0.3411], ["H", 0.6667, 0.1667, 0.3411], ["H", 0.8333, 0.5, 0.3411], ["H", 0.0, 0.8333, 0.3411], ["H", 0.0, 0.3333, 0.3411], ["Si", 0.9978, 0.5026, 0.0003], ["Si", 0.1655, 0.8351, 0.9992], ["Si", 0.9989, 0.0026, 0.998], ["Si", 0.163, 0.3347, 0.0001], ["Si", 0.3312, 0.6697, 0.9983], ["Si", 0.3313, 0.1684, 0.0005], ["Si", 0.499, 0.5043, 0.0002], ["Si", 0.665, 0.8345, 0.0002], ["Si", 0.4988, 0.0003, 0.0006], ["Si", 0.666, 0.3335, 0.0014], ["Si", 0.8291, 0.6684, 0.0004], ["Si", 0.832, 0.1687, 0.0003], ["C", 0.1652, 0.6681, 0.0133], ["C", 0.3324, 0.0014, 0.0135], ["C", 0.1645, 0.1683, 0.0136], ["C", 0.3313, 0.5024, 0.0131], ["C", 0.4983, 0.8336, 0.0134], ["C", 0.4995, 0.3365, 0.0134], ["C", 0.6646, 0.6689, 0.0142], ["C", 0.8318, 0.0016, 0.0132], ["C", 0.6653, 0.1669, 0.0143], ["C", 0.8315, 0.5025, 0.0141], ["C", 0.998, 0.8348, 0.0127], ["C", 0.9975, 0.3353, 0.0136], ["Si", 0.1666, 0.667, 0.0546], ["Si", 0.333, 0.0, 0.0548], ["Si", 0.1659, 0.1666, 0.0547], ["Si", 0.3329, 0.5006, 0.0546], ["Si", 0.4995, 0.8331, 0.0548], ["Si", 0.4998, 0.334, 0.0549], ["Si", 0.6664, 0.6672, 0.0552], ["Si", 0.8333, 0.0003, 0.0546], ["Si", 0.6664, 0.1664, 0.0552], ["Si", 0.8333, 0.5008, 0.0552], ["Si", 0.9998, 0.8338, 0.0543], ["Si", 0.9997, 0.3336, 0.0549], ["C", 0.1667, 0.5, 0.0686], ["C", 0.3333, 0.8333, 0.0686], ["C", 0.1667, 1.0, 0.0686], ["C", 0.3333, 0.3333, 0.0686], ["C", 0.5, 0.6667, 0.0686], ["C", 0.5, 0.1667, 0.0686], ["C", 0.6667, 0.5, 0.0686], ["C", 0.8333, 0.8333, 0.0686], ["C", 0.6667, 1.0, 0.0686], ["C", 0.8333, 0.3333, 0.0686], ["C", 0.0, 0.6667, 0.0686], ["C", 0.0, 0.1667, 0.0686], ["Si", 0.1667, 0.5, 0.1099], ["Si", 0.3333, 0.8333, 0.1099], ["Si", 0.1667, 1.0, 0.1099], ["Si", 0.3333, 0.3333, 0.1099], ["Si", 0.5, 0.6667, 0.1099], ["Si", 0.5, 0.1667, 0.1099], ["Si", 0.6667, 0.5, 0.1099], ["Si", 0.8333, 0.8333, 0.1099], ["Si", 0.6667, 1.0, 0.1099], ["Si", 0.8333, 0.3333, 0.1099], ["Si", 0.0, 0.6667, 0.1099], ["Si", 0.0, 0.1667, 0.1099], ["C", 0.1667, 0.6667, 0.1236], ["C", 0.3333, 0.0, 0.1236], ["C", 0.1667, 0.1667, 0.1236], ["C", 0.3333, 0.5, 0.1236], ["C", 0.5, 0.8333, 0.1236], ["C", 0.5, 0.3333, 0.1236], ["C", 0.6667, 0.6667, 0.1236], ["C", 0.8333, 0.0, 0.1236], ["C", 0.6667, 0.1667, 0.1236], ["C", 0.8333, 0.5, 0.1236], ["C", 0.0, 0.8333, 0.1236], ["C", 0.0, 0.3333, 0.1236], ["Si", 0.1667, 0.6667, 0.1648], ["Si", 0.3333, 0.0, 0.1648], ["Si", 0.1667, 0.1667, 0.1648], ["Si", 0.3333, 0.5, 0.1648], ["Si", 0.5, 0.8333, 0.1648], ["Si", 0.5, 0.3333, 0.1648], ["Si", 0.6667, 0.6667, 0.1648], ["Si", 0.8333, 0.0, 0.1648], ["Si", 0.6667, 0.1667, 0.1648], ["Si", 0.8333, 0.5, 0.1648], ["Si", 0.0, 0.8333, 0.1648], ["Si", 0.0, 0.3333, 0.1648], ["C", 1.0, 0.5, 0.1784], ["C", 0.1667, 0.8333, 0.1784], ["C", 0.0, 0.0, 0.1784], ["C", 0.1667, 0.3333, 0.1784], ["C", 0.3333, 0.6667, 0.1784], ["C", 0.3333, 0.1667, 0.1784], ["C", 0.5, 0.5, 0.1784], ["C", 0.6667, 0.8333, 0.1784], ["C", 0.5, 1.0, 0.1784], ["C", 0.6667, 0.3333, 0.1784], ["C", 0.8333, 0.6667, 0.1784], ["C", 0.8333, 0.1667, 0.1784], ["Si", 1.0, 0.5, 0.2198], ["Si", 0.1667, 0.8333, 0.2198], ["Si", 0.0, 0.0, 0.2198], ["Si", 0.1667, 0.3333, 0.2198], ["Si", 0.3333, 0.6667, 0.2198], ["Si", 0.3333, 0.1667, 0.2198], ["Si", 0.5, 0.5, 0.2198], ["Si", 0.6667, 0.8333, 0.2198], ["Si", 0.5, 1.0, 0.2198], ["Si", 0.6667, 0.3333, 0.2198], ["Si", 0.8333, 0.6667, 0.2198], ["Si", 0.8333, 0.1667, 0.2198], ["C", 0.1667, 0.6667, 0.2335], ["C", 0.3333, 0.0, 0.2335], ["C", 0.1667, 0.1667, 0.2335], ["C", 0.3333, 0.5, 0.2335], ["C", 0.5, 0.8333, 0.2335], ["C", 0.5, 0.3333, 0.2335], ["C", 0.6667, 0.6667, 0.2335], ["C", 0.8333, 0.0, 0.2335], ["C", 0.6667, 0.1667, 0.2335], ["C", 0.8333, 0.5, 0.2335], ["C", 0.0, 0.8333, 0.2335], ["C", 0.0, 0.3333, 0.2335], ["H", 0.1667, 0.6667, 0.2569], ["H", 0.3333, 0.0, 0.2569], ["H", 0.1667, 0.1667, 0.2569], ["H", 0.3333, 0.5, 0.2569], ["H", 0.5, 0.8333, 0.2569], ["H", 0.5, 0.3333, 0.2569], ["H", 0.6667, 0.6667, 0.2569], ["H", 0.8333, 0.0, 0.2569], ["H", 0.6667, 0.1667, 0.2569], ["H", 0.8333, 0.5, 0.2569], ["H", 0.0, 0.8333, 0.2569], ["H", 0.0, 0.3333, 0.2569], ["O", 0.982, 0.6463, 0.914], ["Zn", 0.2936, 0.01, 0.9392], ["Zn", 0.859, 0.3593, 0.663], ["Zn", 0.9329, 0.0543, 0.7674], ["Hf", 0.9961, 0.5304, 0.8804], ["O", 0.7207, 0.2933, 0.8172], ["O", 0.0236, 0.3486, 0.6831], ["O", 0.4912, 0.8123, 0.7396], ["O", 0.7682, 0.8925, 0.7896], ["O", 0.0059, 0.5026, 0.6351], ["O", 0.1409, 0.5329, 0.8017], ["O", 0.5871, 0.0302, 0.7895], ["O", 0.1579, 0.176, 0.6858], ["Hf", 0.497, 0.5423, 0.8273], ["Hf", 0.883, 0.7805, 0.8374], ["O", 0.8559, 0.996, 0.7269], ["Zn", 0.0064, 0.6764, 0.6882], ["O", 0.5119, 0.7015, 0.9086], ["Zn", 0.1655, 0.6781, 0.9388], ["Zn", 0.0179, 0.1911, 0.6566], ["O", 0.3476, 0.3914, 0.8007], ["Zn", 0.8363, 0.0046, 0.9419], ["O", 0.3576, 0.8956, 0.8329], ["Zn", 0.7631, 0.7135, 0.7757], ["O", 0.5441, 0.8826, 0.6863], ["O", 0.5298, 0.3719, 0.6879], ["O", 0.1234, 0.0748, 0.7572], ["Zn", 0.5009, 0.1669, 0.6574], ["O", 0.6385, 0.6639, 0.7424], ["O", 0.7557, 0.3529, 0.7535], ["Hf", 0.6493, 0.3033, 0.7149], ["Hf", 0.4683, 0.3025, 0.8917], ["Hf", 0.6613, 0.8366, 0.716], ["O", 0.8054, 0.653, 0.9641], ["O", 0.1617, 0.3384, 0.9643], ["Zn", 0.6652, 0.0258, 0.6572], ["O", 0.498, 0.0, 0.6326], ["O", 0.065, 0.8783, 0.8624], ["O", 0.344, 0.0023, 0.6808], ["Zn", 0.3259, 0.3341, 0.9474], ["Zn", 0.6864, 0.5034, 0.6587], ["O", 0.9931, 0.0057, 0.963], ["Hf", 0.3766, 0.8883, 0.713], ["O", 0.173, 0.8389, 0.9638], ["O", 0.3197, 0.8594, 0.9116], ["O", 0.6795, 0.3298, 0.9655], ["Zn", 0.3199, 0.5351, 0.8954], ["Zn", 0.6134, 0.3714, 0.7796], ["Hf", 0.6579, 0.1593, 0.9363], ["O", 0.336, 0.3654, 0.9063], ["O", 0.2922, 0.423, 0.741], ["O", 0.4442, 0.6832, 0.8018], ["O", 0.8375, 0.1656, 0.6347], ["Zn", 0.5708, 0.8479, 0.7785], ["O", 0.6704, 0.0063, 0.9128], ["O", 0.5086, 0.0044, 0.9645], ["O", 0.1718, 0.6899, 0.8629], ["Zn", 0.1703, 0.0025, 0.6611], ["Zn", 0.3375, 0.3383, 0.6578], ["O", 0.8249, 0.4968, 0.6905], ["O", 0.5384, 0.4166, 0.8548], ["Zn", 0.7183, 0.4462, 0.8364], ["O", 0.2574, 0.8796, 0.7499], ["O", 0.6738, 0.7298, 0.8472], ["O", 0.6488, 0.4923, 0.9149], ["O", 0.2118, 0.0501, 0.9028], ["Zn", 0.3112, 0.2465, 0.7708], ["O", 0.8209, 0.3393, 0.9126], ["Hf", 0.288, 0.6807, 0.8286], ["Zn", 0.4668, 0.8322, 0.9342], ["Zn", 0.1733, 0.5259, 0.6623], ["Hf", 0.265, 0.9192, 0.8744], ["O", 0.9985, 0.0066, 0.6349], ["O", 0.9583, 0.7921, 0.7963], ["O", 0.5017, 0.3473, 0.7433], ["O", 0.6639, 0.3351, 0.6336], ["O", 0.3549, 0.5726, 0.8538], ["O", 0.5012, 0.1777, 0.9189], ["Zn", 0.4345, 0.0469, 0.7659], ["Zn", 0.1131, 0.8918, 0.7703], ["O", 0.5008, 0.5133, 0.964], ["Zn", 0.0492, 0.0222, 0.7142], ["O", 0.206, 0.7082, 0.689], ["O", 0.971, 0.1554, 0.9071], ["O", 0.9096, 0.9856, 0.8537], ["O", 0.5061, 0.5032, 0.6338], ["Hf", 0.8239, 0.5034, 0.9383], ["O", 0.9487, 0.349, 0.8584], ["O", 0.1603, 0.8443, 0.6332], ["O", 0.9157, 0.1891, 0.7945], ["O", 0.668, 0.0355, 0.8517], ["O", 0.3312, 0.6817, 0.9627], ["O", 0.4286, 0.1271, 0.8628], ["O", 0.5229, 0.0946, 0.7283], ["O", 0.829, 0.1711, 0.9639], ["Zn", 0.6508, 0.8547, 0.8775], ["O", 0.8274, 0.6652, 0.6342], ["O", 0.9895, 0.5058, 0.9644], ["O", 0.3358, 0.1736, 0.6345], ["O", 0.8214, 0.8369, 0.9109], ["O", 0.8764, 0.6, 0.8548], ["O", 0.1794, 0.345, 0.6332], ["O", 0.3515, 0.5, 0.6846], ["Hf", 0.4878, 0.4955, 0.7171], ["Zn", 0.8265, 0.1691, 0.8798], ["Zn", 0.0354, 0.3298, 0.933], ["Zn", 0.7648, 0.2164, 0.7773], ["Hf", 0.0049, 0.9949, 0.8926], ["Zn", 0.7975, 0.0228, 0.8229], ["O", 0.6754, 0.8419, 0.6348], ["Hf", 0.6479, 0.6679, 0.9336], ["Zn", 0.1637, 0.349, 0.7081], ["O", 0.6642, 0.8268, 0.9638], ["O", 0.6809, 0.1994, 0.6811], ["Zn", 0.3163, 0.8362, 0.6528], ["O", 0.3378, 0.6729, 0.6345], ["O", 0.4377, 0.1766, 0.7953], ["O", 0.3321, 0.1731, 0.965], ["Hf", 0.5346, 0.1039, 0.8273], ["Zn", 0.987, 0.3582, 0.8182], ["O", 0.6481, 0.6869, 0.6867], ["Zn", 0.5032, 0.6687, 0.6563], ["Zn", 0.8454, 0.8258, 0.6573], ["O", 0.997, 0.8569, 0.6873], ["O", 0.1387, 0.5087, 0.91], ["Zn", 0.2768, 0.4994, 0.7775], ["O", 0.6706, 0.5493, 0.8029]]}, "structure_after_r2scan": {"lattice_angstrom": [[9.228, 5.328, 0.0], [-9.228, 5.328, 0.0], [0.0, 0.0, 45.829]], "sites_fractional": [["Si", 1.0, 0.4993, 0.5991], ["Si", 0.1635, 0.8331, 0.5975], ["Si", 0.9988, 0.9987, 0.5983], ["Si", 0.1689, 0.3344, 0.5976], ["Si", 0.3339, 0.6652, 0.5977], ["Si", 0.3335, 0.166, 0.5982], ["Si", 0.5018, 0.4991, 0.598], ["Si", 0.6685, 0.8336, 0.5979], ["Si", 0.4997, 0.9984, 0.5964], ["Si", 0.6667, 0.3327, 0.5984], ["Si", 0.8323, 0.6632, 0.5983], ["Si", 0.8345, 0.1656, 0.5981], ["C", 0.1668, 0.6662, 0.5849], ["C", 0.3328, 0.9998, 0.5841], ["C", 0.1666, 0.1656, 0.5849], ["C", 0.3352, 0.5, 0.5843], ["C", 0.5004, 0.8316, 0.5841], ["C", 0.4999, 0.3321, 0.5845], ["C", 0.667, 0.6661, 0.5845], ["C", 0.834, 0.9998, 0.5843], ["C", 0.6677, 0.1664, 0.5846], ["C", 0.8336, 0.4982, 0.5847], ["C", 0.9974, 0.8322, 0.5844], ["C", 0.0008, 0.333, 0.5848], ["Si", 0.1665, 0.6663, 0.5434], ["Si", 0.3331, 0.0002, 0.543], ["Si", 0.1665, 0.1662, 0.5433], ["Si", 0.3337, 0.5001, 0.5431], ["Si", 0.5, 0.8327, 0.5429], ["Si", 0.4999, 0.333, 0.5432], ["Si", 0.6667, 0.6665, 0.5432], ["Si", 0.8335, 0.9999, 0.5431], ["Si", 0.6672, 0.1669, 0.5432], ["Si", 0.8334, 0.4996, 0.5434], ["Si", 0.9991, 0.8331, 0.5432], ["Si", 0.9999, 0.3332, 0.5434], ["C", 0.1667, 0.5, 0.5294], ["C", 0.3333, 0.8333, 0.5294], ["C", 0.1667, 1.0, 0.5294], ["C", 0.3333, 0.3333, 0.5294], ["C", 0.5, 0.6667, 0.5294], ["C", 0.5, 0.1667, 0.5294], ["C", 0.6667, 0.5, 0.5294], ["C", 0.8333, 0.8333, 0.5294], ["C", 0.6667, 1.0, 0.5294], ["C", 0.8333, 0.3333, 0.5294], ["C", 0.0, 0.6667, 0.5294], ["C", 0.0, 0.1667, 0.5294], ["Si", 0.1667, 0.5, 0.4881], ["Si", 0.3333, 0.8333, 0.4881], ["Si", 0.1667, 1.0, 0.4881], ["Si", 0.3333, 0.3333, 0.4881], ["Si", 0.5, 0.6667, 0.4881], ["Si", 0.5, 0.1667, 0.4881], ["Si", 0.6667, 0.5, 0.4881], ["Si", 0.8333, 0.8333, 0.4881], ["Si", 0.6667, 1.0, 0.4881], ["Si", 0.8333, 0.3333, 0.4881], ["Si", 0.0, 0.6667, 0.4881], ["Si", 0.0, 0.1667, 0.4881], ["C", 0.1667, 0.6667, 0.4743], ["C", 0.3333, 0.0, 0.4743], ["C", 0.1667, 0.1667, 0.4743], ["C", 0.3333, 0.5, 0.4743], ["C", 0.5, 0.8333, 0.4743], ["C", 0.5, 0.3333, 0.4743], ["C", 0.6667, 0.6667, 0.4743], ["C", 0.8333, 0.0, 0.4743], ["C", 0.6667, 0.1667, 0.4743], ["C", 0.8333, 0.5, 0.4743], ["C", 0.0, 0.8333, 0.4743], ["C", 0.0, 0.3333, 0.4743], ["Si", 0.1667, 0.6667, 0.4331], ["Si", 0.3333, 0.0, 0.4331], ["Si", 0.1667, 0.1667, 0.4331], ["Si", 0.3333, 0.5, 0.4331], ["Si", 0.5, 0.8333, 0.4331], ["Si", 0.5, 0.3333, 0.4331], ["Si", 0.6667, 0.6667, 0.4331], ["Si", 0.8333, 0.0, 0.4331], ["Si", 0.6667, 0.1667, 0.4331], ["Si", 0.8333, 0.5, 0.4331], ["Si", 0.0, 0.8333, 0.4331], ["Si", 0.0, 0.3333, 0.4331], ["C", 1.0, 0.5, 0.4195], ["C", 0.1667, 0.8333, 0.4195], ["C", 0.0, 0.0, 0.4195], ["C", 0.1667, 0.3333, 0.4195], ["C", 0.3333, 0.6667, 0.4195], ["C", 0.3333, 0.1667, 0.4195], ["C", 0.5, 0.5, 0.4195], ["C", 0.6667, 0.8333, 0.4195], ["C", 0.5, 1.0, 0.4195], ["C", 0.6667, 0.3333, 0.4195], ["C", 0.8333, 0.6667, 0.4195], ["C", 0.8333, 0.1667, 0.4195], ["Si", 1.0, 0.5, 0.3782], ["Si", 0.1667, 0.8333, 0.3782], ["Si", 0.0, 0.0, 0.3782], ["Si", 0.1667, 0.3333, 0.3782], ["Si", 0.3333, 0.6667, 0.3782], ["Si", 0.3333, 0.1667, 0.3782], ["Si", 0.5, 0.5, 0.3782], ["Si", 0.6667, 0.8333, 0.3782], ["Si", 0.5, 1.0, 0.3782], ["Si", 0.6667, 0.3333, 0.3782], ["Si", 0.8333, 0.6667, 0.3782], ["Si", 0.8333, 0.1667, 0.3782], ["C", 0.1667, 0.6667, 0.3644], ["C", 0.3333, 0.0, 0.3644], ["C", 0.1667, 0.1667, 0.3644], ["C", 0.3333, 0.5, 0.3644], ["C", 0.5, 0.8333, 0.3644], ["C", 0.5, 0.3333, 0.3644], ["C", 0.6667, 0.6667, 0.3644], ["C", 0.8333, 0.0, 0.3644], ["C", 0.6667, 0.1667, 0.3644], ["C", 0.8333, 0.5, 0.3644], ["C", 0.0, 0.8333, 0.3644], ["C", 0.0, 0.3333, 0.3644], ["H", 0.1667, 0.6667, 0.3411], ["H", 0.3333, 0.0, 0.3411], ["H", 0.1667, 0.1667, 0.3411], ["H", 0.3333, 0.5, 0.3411], ["H", 0.5, 0.8333, 0.3411], ["H", 0.5, 0.3333, 0.3411], ["H", 0.6667, 0.6667, 0.3411], ["H", 0.8333, 0.0, 0.3411], ["H", 0.6667, 0.1667, 0.3411], ["H", 0.8333, 0.5, 0.3411], ["H", 0.0, 0.8333, 0.3411], ["H", 0.0, 0.3333, 0.3411], ["Si", 0.0005, 0.5025, 0.0007], ["Si", 0.1661, 0.8327, 0.9992], ["Si", 0.9997, 0.0009, 0.998], ["Si", 0.1657, 0.3334, 0.0001], ["Si", 0.3332, 0.6684, 0.9986], ["Si", 0.332, 0.1648, 0.0002], ["Si", 0.4998, 0.5025, 0.0005], ["Si", 0.6657, 0.8341, 0.0001], ["Si", 0.4999, 0.0001, 0.0004], ["Si", 0.6683, 0.3344, 0.0012], ["Si", 0.8312, 0.669, 0.0008], ["Si", 0.835, 0.1687, 0.0001], ["C", 0.1675, 0.6675, 0.0136], ["C", 0.3332, 0.9994, 0.0135], ["C", 0.1661, 0.1665, 0.0134], ["C", 0.3327, 0.5014, 0.0132], ["C", 0.4997, 0.8336, 0.0133], ["C", 0.5001, 0.3343, 0.0132], ["C", 0.6655, 0.6684, 0.0141], ["C", 0.833, 0.0009, 0.0131], ["C", 0.6671, 0.1669, 0.0138], ["C", 0.8333, 0.5024, 0.0141], ["C", 0.9999, 0.8344, 0.0129], ["C", 0.9999, 0.3346, 0.0135], ["Si", 0.167, 0.6668, 0.0547], ["Si", 0.333, 0.9996, 0.0548], ["Si", 0.1662, 0.1662, 0.0546], ["Si", 0.333, 0.5003, 0.0546], ["Si", 0.4997, 0.8331, 0.0547], ["Si", 0.4998, 0.3335, 0.0548], ["Si", 0.6664, 0.6671, 0.0551], ["Si", 0.8333, 0.0001, 0.0545], ["Si", 0.6667, 0.1663, 0.055], ["Si", 0.8335, 0.5007, 0.0552], ["Si", 0.0001, 0.8337, 0.0544], ["Si", 0.0001, 0.3334, 0.0549], ["C", 0.1667, 0.5, 0.0686], ["C", 0.3333, 0.8333, 0.0686], ["C", 0.1667, 1.0, 0.0686], ["C", 0.3333, 0.3333, 0.0686], ["C", 0.5, 0.6667, 0.0686], ["C", 0.5, 0.1667, 0.0686], ["C", 0.6667, 0.5, 0.0686], ["C", 0.8333, 0.8333, 0.0686], ["C", 0.6667, 1.0, 0.0686], ["C", 0.8333, 0.3333, 0.0686], ["C", 0.0, 0.6667, 0.0686], ["C", 0.0, 0.1667, 0.0686], ["Si", 0.1667, 0.5, 0.1099], ["Si", 0.3333, 0.8333, 0.1099], ["Si", 0.1667, 1.0, 0.1099], ["Si", 0.3333, 0.3333, 0.1099], ["Si", 0.5, 0.6667, 0.1099], ["Si", 0.5, 0.1667, 0.1099], ["Si", 0.6667, 0.5, 0.1099], ["Si", 0.8333, 0.8333, 0.1099], ["Si", 0.6667, 1.0, 0.1099], ["Si", 0.8333, 0.3333, 0.1099], ["Si", 0.0, 0.6667, 0.1099], ["Si", 0.0, 0.1667, 0.1099], ["C", 0.1667, 0.6667, 0.1236], ["C", 0.3333, 0.0, 0.1236], ["C", 0.1667, 0.1667, 0.1236], ["C", 0.3333, 0.5, 0.1236], ["C", 0.5, 0.8333, 0.1236], ["C", 0.5, 0.3333, 0.1236], ["C", 0.6667, 0.6667, 0.1236], ["C", 0.8333, 0.0, 0.1236], ["C", 0.6667, 0.1667, 0.1236], ["C", 0.8333, 0.5, 0.1236], ["C", 0.0, 0.8333, 0.1236], ["C", 0.0, 0.3333, 0.1236], ["Si", 0.1667, 0.6667, 0.1648], ["Si", 0.3333, 0.0, 0.1648], ["Si", 0.1667, 0.1667, 0.1648], ["Si", 0.3333, 0.5, 0.1648], ["Si", 0.5, 0.8333, 0.1648], ["Si", 0.5, 0.3333, 0.1648], ["Si", 0.6667, 0.6667, 0.1648], ["Si", 0.8333, 0.0, 0.1648], ["Si", 0.6667, 0.1667, 0.1648], ["Si", 0.8333, 0.5, 0.1648], ["Si", 0.0, 0.8333, 0.1648], ["Si", 0.0, 0.3333, 0.1648], ["C", 1.0, 0.5, 0.1784], ["C", 0.1667, 0.8333, 0.1784], ["C", 0.0, 0.0, 0.1784], ["C", 0.1667, 0.3333, 0.1784], ["C", 0.3333, 0.6667, 0.1784], ["C", 0.3333, 0.1667, 0.1784], ["C", 0.5, 0.5, 0.1784], ["C", 0.6667, 0.8333, 0.1784], ["C", 0.5, 1.0, 0.1784], ["C", 0.6667, 0.3333, 0.1784], ["C", 0.8333, 0.6667, 0.1784], ["C", 0.8333, 0.1667, 0.1784], ["Si", 1.0, 0.5, 0.2198], ["Si", 0.1667, 0.8333, 0.2198], ["Si", 0.0, 0.0, 0.2198], ["Si", 0.1667, 0.3333, 0.2198], ["Si", 0.3333, 0.6667, 0.2198], ["Si", 0.3333, 0.1667, 0.2198], ["Si", 0.5, 0.5, 0.2198], ["Si", 0.6667, 0.8333, 0.2198], ["Si", 0.5, 1.0, 0.2198], ["Si", 0.6667, 0.3333, 0.2198], ["Si", 0.8333, 0.6667, 0.2198], ["Si", 0.8333, 0.1667, 0.2198], ["C", 0.1667, 0.6667, 0.2335], ["C", 0.3333, 0.0, 0.2335], ["C", 0.1667, 0.1667, 0.2335], ["C", 0.3333, 0.5, 0.2335], ["C", 0.5, 0.8333, 0.2335], ["C", 0.5, 0.3333, 0.2335], ["C", 0.6667, 0.6667, 0.2335], ["C", 0.8333, 0.0, 0.2335], ["C", 0.6667, 0.1667, 0.2335], ["C", 0.8333, 0.5, 0.2335], ["C", 0.0, 0.8333, 0.2335], ["C", 0.0, 0.3333, 0.2335], ["H", 0.1667, 0.6667, 0.2569], ["H", 0.3333, 0.0, 0.2569], ["H", 0.1667, 0.1667, 0.2569], ["H", 0.3333, 0.5, 0.2569], ["H", 0.5, 0.8333, 0.2569], ["H", 0.5, 0.3333, 0.2569], ["H", 0.6667, 0.6667, 0.2569], ["H", 0.8333, 0.0, 0.2569], ["H", 0.6667, 0.1667, 0.2569], ["H", 0.8333, 0.5, 0.2569], ["H", 0.0, 0.8333, 0.2569], ["H", 0.0, 0.3333, 0.2569], ["O", 0.997, 0.6377, 0.9122], ["Zn", 0.3004, 0.996, 0.9399], ["Zn", 0.8498, 0.3442, 0.6611], ["Zn", 0.9217, 0.0096, 0.7671], ["Hf", 0.9835, 0.4863, 0.8826], ["O", 0.7103, 0.2485, 0.8182], ["O", 0.0182, 0.3369, 0.682], ["O", 0.4808, 0.7725, 0.7376], ["O", 0.7507, 0.8446, 0.7871], ["O", 0.0017, 0.4966, 0.6348], ["O", 0.1121, 0.4744, 0.8039], ["O", 0.5745, 0.9804, 0.7882], ["O", 0.1527, 0.1616, 0.6861], ["Hf", 0.4809, 0.4918, 0.8263], ["Hf", 0.8779, 0.7332, 0.8368], ["O", 0.8473, 0.9662, 0.7263], ["Zn", 0.0007, 0.6566, 0.6873], ["O", 0.5097, 0.6918, 0.9074], ["Zn", 0.1681, 0.6629, 0.9399], ["Zn", 0.015, 0.1797, 0.656], ["O", 0.3228, 0.3343, 0.8022], ["Zn", 0.8355, 0.9956, 0.9416], ["O", 0.3473, 0.8422, 0.8315], ["Zn", 0.7446, 0.664, 0.7755], ["O", 0.5405, 0.8546, 0.6852], ["O", 0.5242, 0.3486, 0.69], ["O", 0.1116, 0.0299, 0.7574], ["Zn", 0.4982, 0.1554, 0.6566], ["O", 0.6272, 0.6222, 0.7402], ["O", 0.7481, 0.3117, 0.7532], ["Hf", 0.6418, 0.2722, 0.7144], ["Hf", 0.407, 0.2257, 0.8883], ["Hf", 0.6568, 0.8025, 0.7145], ["O", 0.8115, 0.6592, 0.9646], ["O", 0.1689, 0.3348, 0.9643], ["Zn", 0.6613, 0.0069, 0.656], ["O", 0.4967, 0.9929, 0.6323], ["O", 0.0554, 0.8353, 0.8625], ["O", 0.3454, 0.9849, 0.6811], ["Zn", 0.3342, 0.3284, 0.9478], ["Zn", 0.6848, 0.5005, 0.6608], ["O", 0.9926, 0.0015, 0.9629], ["Hf", 0.3725, 0.8578, 0.7115], ["O", 0.1715, 0.8304, 0.9637], ["O", 0.3209, 0.8437, 0.9121], ["O", 0.6851, 0.3344, 0.9653], ["Zn", 0.3199, 0.5143, 0.8963], ["Zn", 0.6054, 0.3199, 0.7802], ["Hf", 0.6643, 0.1669, 0.9371], ["O", 0.3329, 0.3437, 0.9064], ["O", 0.2645, 0.3774, 0.7422], ["O", 0.4232, 0.6264, 0.8002], ["O", 0.8363, 0.1612, 0.6344], ["Zn", 0.5485, 0.7922, 0.7771], ["O", 0.6779, 0.0122, 0.9145], ["O", 0.5083, 0.0059, 0.964], ["O", 0.1642, 0.6433, 0.8631], ["Zn", 0.1722, 0.9927, 0.6613], ["Zn", 0.3366, 0.3324, 0.6572], ["O", 0.8193, 0.4762, 0.691], ["O", 0.5108, 0.3609, 0.8546], ["Zn", 0.695, 0.3953, 0.8391], ["O", 0.2482, 0.8385, 0.7488], ["O", 0.6682, 0.6807, 0.845], ["O", 0.6747, 0.5123, 0.9156], ["O", 0.2128, 0.0322, 0.8993], ["Zn", 0.2989, 0.1917, 0.7731], ["O", 0.8248, 0.3408, 0.9139], ["Hf", 0.2707, 0.6266, 0.8281], ["Zn", 0.4784, 0.8305, 0.935], ["Zn", 0.1655, 0.5131, 0.6602], ["Hf", 0.2509, 0.8647, 0.8732], ["O", 0.9968, 0.9997, 0.6349], ["O", 0.9442, 0.7449, 0.7951], ["O", 0.4805, 0.2992, 0.7455], ["O", 0.6633, 0.3304, 0.6344], ["O", 0.3523, 0.5348, 0.8539], ["O", 0.5066, 0.1779, 0.9168], ["Zn", 0.4213, 0.001, 0.7656], ["Zn", 0.0992, 0.843, 0.7688], ["O", 0.5013, 0.509, 0.9643], ["Zn", 0.0477, 0.0026, 0.7139], ["O", 0.2013, 0.6877, 0.6877], ["O", 0.9747, 0.1315, 0.9053], ["O", 0.9068, 0.9456, 0.8505], ["O", 0.5038, 0.4973, 0.6341], ["Hf", 0.8352, 0.5145, 0.9386], ["O", 0.925, 0.3011, 0.8603], ["O", 0.1597, 0.8387, 0.6329], ["O", 0.8973, 0.1441, 0.7933], ["O", 0.6551, 0.9769, 0.8509], ["O", 0.3366, 0.6786, 0.9628], ["O", 0.4125, 0.0683, 0.8606], ["O", 0.5201, 0.0617, 0.7288], ["O", 0.8358, 0.1724, 0.9635], ["Zn", 0.6315, 0.7982, 0.8734], ["O", 0.8271, 0.6563, 0.634], ["O", 0.996, 0.5087, 0.965], ["O", 0.3345, 0.1669, 0.6349], ["O", 0.8158, 0.8254, 0.9095], ["O", 0.8679, 0.5518, 0.8533], ["O", 0.1777, 0.3403, 0.6335], ["O", 0.358, 0.4851, 0.6868], ["Hf", 0.4608, 0.4469, 0.7209], ["Zn", 0.8069, 0.1206, 0.8805], ["Zn", 0.0366, 0.3002, 0.9331], ["Zn", 0.7458, 0.1566, 0.7726], ["Hf", 0.9973, 0.9678, 0.8901], ["Zn", 0.7894, 0.9748, 0.8211], ["O", 0.6724, 0.8384, 0.634], ["Hf", 0.6471, 0.6601, 0.9342], ["Zn", 0.152, 0.3344, 0.7075], ["O", 0.662, 0.8267, 0.9635], ["O", 0.6754, 0.1762, 0.6807], ["Zn", 0.3127, 0.8252, 0.6516], ["O", 0.3372, 0.6648, 0.6344], ["O", 0.4293, 0.1281, 0.7961], ["O", 0.3334, 0.1625, 0.9644], ["Hf", 0.5255, 0.0494, 0.8268], ["Zn", 0.9334, 0.3099, 0.8186], ["O", 0.6743, 0.6864, 0.6824], ["Zn", 0.5062, 0.6637, 0.6565], ["Zn", 0.8509, 0.8186, 0.6569], ["O", 0.0047, 0.8429, 0.687], ["O", 0.1352, 0.479, 0.9104], ["Zn", 0.2328, 0.4268, 0.78], ["O", 0.6518, 0.4963, 0.802]]}, "definitions": "The barrier for holes is the channel's valence edge less the insulator's, and that for electrons is the insulator's conduction edge less the channel's. By our own rule, the glass's valence edge passes over one filled level for every 20 anions, which in oxides usually puts it 0.2 to 0.7 eV under the highest, and with nitrogen can put it further. Its conduction edge passes over up to as many empty levels that are spread over fewer than ten atoms.", "run_times": ["r²SCAN and HSE06 on the channel's crystal (8 atoms): 8 s on 16 vCPUs (Intel Xeon).", "melt, quench and vibrations of the glass with PET-MAD, 6 runs (122 atoms): 1,444 to 3,245 s each on 4 vCPUs (AMD EPYC, Intel Xeon).", "r²SCAN relaxation of the glass in the DFT code, 6 runs (122 atoms): 225 to 778 s each on 16 vCPUs (Intel Xeon).", "levels of the glass in the DFT code, once with HSE06 and twice with dielectric-dependent PBE0, 6 runs (122 atoms): 836 to 1,852 s each on 16 vCPUs (Intel Xeon).", "melt and quench of the insulator on the channel with PET-MAD, 10 runs (295 atoms): 1,008 to 1,310 s each on 16 vCPUs (AMD EPYC, Intel Xeon).", "r²SCAN relaxation of the stack in the DFT code, 10 runs (391 atoms): 294 to 875 s each on 16 vCPUs (Intel Xeon)."]}